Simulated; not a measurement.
{"formula": "CaVOS2", "space_group": "C2/m", "property": "electric field gradients and quadrupole couplings", "method": {"name": "r²SCAN", "program": "dft", "known_error": "In our tests on 74 crystals, none a known magnet or with a U, 83 quadrupole couplings lay typically 10% from the measured ones, but small ones can be far off, and in four salts with nearly degenerate d orbitals Fe's Mössbauer splittings were mostly 1.6 to 3 times too large."}, "notes": ["The gradients are for atoms at rest. Vzz is the tensor's principal value of largest size. A coupling is the size of eQVzz/h, for the isotope's tabulated quadrupole moment Q (Stone, IAEA, INDC(NDS)-0833, 2021). A site's number counts its element's sites in the structure's order.", "The gradients are those of the magnetic state, whose order, uneven filling of the orbitals or slight distortion can give a site a gradient or an asymmetry that the structure's symmetry forbids. Where it makes a site's atoms differ, the largest is given. An NQR line leaves out the hyperfine field of that order, which would split it.", "The remaining notes are on the crystal's structure and ground state.", "Without a U, r²SCAN can turn an insulating sulfide or selenide with moments into a metal, as r²SCAN did GaV₄S₈ in our tests, though most such metals had no gap in HSE06 either.", "r²SCAN can give a metal moments that are too large, or that the real one lacks, and can choose the wrong order."], "caution": "Some of these results are doubtful; see the notes after them.", "structure": {"cell": {"a": 11.336, "b": 3.508, "c": 8.131, "beta": 90.75}, "sites": [["Ca", "4i", 0.2373, 0, 0.3032], ["V", "2a", 0, 0, 0], ["V", "2d", 0, 0.5, 0.5], ["O", "4i", 0.3479, 0, 0.5569], ["S", "4i", 0.0494, 0, 0.7068], ["S", "4i", 0.3615, 0, 0.9594]], "relaxed_in": "r²SCAN", "starting_structure": "a calculated one, made by putting other elements into a structure from the Materials Project or the Crystallography Open Database and relaxing it with the learned potential PET-OMat"}, "values": {"sites": {"Ca": {"Vzz_1e21_V_per_m2": 1.41, "asymmetry": 0.48, "isotope": "43Ca", "quadrupole_coupling_size_MHz": 1.39, "highest_NQR_line_MHz": 0.291}, "V1": {"Vzz_1e21_V_per_m2": 3.22, "asymmetry": 0.69, "Vzz_axis": "towards a neighbouring S", "isotope": "51V", "quadrupole_coupling_size_MHz": 4.04, "highest_NQR_line_MHz": 0.823}, "V2": {"Vzz_1e21_V_per_m2": -11.2, "asymmetry": 0.13, "Vzz_axis": "towards a neighbouring O", "isotope": "51V", "quadrupole_coupling_size_MHz": 14.1, "highest_NQR_line_MHz": 3.01}, "O": {"Vzz_1e21_V_per_m2": -1.53, "asymmetry": 0.2, "isotope": "17O", "quadrupole_coupling_size_MHz": 0.946, "highest_NQR_line_MHz": 0.281}, "S1": {"Vzz_1e21_V_per_m2": -5.51, "asymmetry": 0.58, "isotope": "33S", "quadrupole_coupling_size_MHz": 9.25, "highest_NQR_line_MHz": 4.87}, "S2": {"Vzz_1e21_V_per_m2": -3.73, "asymmetry": 0.38, "isotope": "33S", "quadrupole_coupling_size_MHz": 6.27, "highest_NQR_line_MHz": 3.21}}}, "ground_state": {"method": "r²SCAN", "program": "dft", "energy_above_hull_meV_per_atom": 77, "magnetic_order": "ferrimagnetic", "kind_of_order_is_decided_in_this_method": false}, "notes_on_the_results": {"notes": ["By Löwdin's projections, V1's d orbitals hold 3.59 electrons, and dxy + dx²−y² − (dxz + dyz)/2 − dz² is +0.36, with z along the axis of Vzz; V2's d orbitals hold 3.41 electrons, and dxy + dx²−y² − (dxz + dyz)/2 − dz² is +0.54, with z along the axis of Vzz. These counts move charge from anions to cations, so they compare only between sites with like neighbours, and to about 0.03 electron. A positive imbalance makes Vzz more positive, but uneven p orbitals, which aren't counted, often outweigh it.", "At Ca, O, S1 and S2, a coarser mesh of k-points may change the gradient by up to a quarter, or by 0.04 × 10²¹ V/m² where it is small.", "The remaining notes are on the crystal's structure and ground state.", "The magnetic order is undecided, since the spins alternate along one site's chains and are parallel along the other's, and no run tried that with the parallel chains opposed to each other, which would cancel the net moment.", "In its magnetic order, a distortion strains the crystal by up to 0.4% and shifts atoms by up to 0.04 Å, which is averaged out in the structure that is given."]}, "run_times": {"this_property": ["r²SCAN single point with electric field gradients, 2 runs (20 atoms, spin-polarised): 6.4 min (315 k-points) and 7.0 min (693 k-points) on 16 vCPUs (Intel Xeon).", "r²SCAN single point (20 atoms, 384 k-points, spin-polarised): 8.7 min on 16 vCPUs (Intel Xeon).", "Together these used 5.9 vCPU-hours."]}}